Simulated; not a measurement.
{"formula": "TiPtSn", "space_group": "F-43m", "property": "Seebeck coefficient against doping and temperature", "of": {"carriers": "holes"}, "method": {"name": "Boltzmann equation at a constant relaxation time, on HSE06's bands with spin–orbit coupling", "program": "The DFT code and BoltzTraP2 26.3.1", "known_error": "In our tests on 16 doped crystals with gaps under 1 eV in r²SCAN, it missed 66 measured coefficients by 20 μV/K in the median, and nine in ten by under 70. Our tests had bands that were fitted to HSE06's levels at fewer k-points."}, "notes": ["In an intermetallic compound of a transition metal, HSE06 can make the gap far too wide.", "Each mass is that of one parabolic band with as many holes and the same conductivity or Seebeck coefficient. Those are of the holes alone, and count the undoped crystal's own among them.", "While one sign of carrier conducts, the coefficient depends on how the relaxation time changes with energy, and not on its length. The second set of values has scattering in proportion to the density of states, which in doped crystals missed measurements by more, nearly always falling short, and sometimes had the wrong sign.", "Doping only moves the Fermi level in the static crystal's bands, which is crude at 10²¹ per cm³. Phonon drag and polarons are left out, and whether the crystal can be so doped or so heated isn't calculated.", "The remaining notes are on the crystal's structure and ground state.", "In an intermetallic compound, boride, carbide or silicide of a transition metal, the gap in r²SCAN can be too wide as well as too narrow.", "With spin–orbit coupling a gap in r²SCAN is usually too narrow, so it needn't be nearer the real one than the gap without."], "caution": "Some of these results are doubtful; see the notes after them.", "values": {"net_doping_per_cm3": [1e+18, 1e+19, 1e+20, 1e+21], "seebeck_coefficient_microvolt_per_K": {"300 K": [617, 419, 228, 78], "600 K": [711, 513, 317, 140], "900 K": [692, 570, 374, 190]}, "seebeck_coefficient_with_scattering_by_density_of_states_microvolt_per_K": {"300 K": [568, 370, 182, 50], "600 K": [658, 460, 265, 95], "900 K": [646, 510, 314, 131]}, "conductivity_over_relaxation_time_1e18_per_ohm_m_s": {"300 K": [0.02, 0.2, 2.0, 19], "600 K": [0.019, 0.19, 1.9, 18], "900 K": [0.02, 0.18, 1.8, 17]}, "undoped_seebeck_coefficient_microvolt_per_K": {"600 K": 6, "900 K": 17}, "undoped_seebeck_coefficient_with_scattering_by_density_of_states_microvolt_per_K": {"600 K": 66, "900 K": 78}, "undoped_conductivity_over_relaxation_time_1e18_per_ohm_m_s": {"600 K": 7.7e-05, "900 K": 0.0078}, "undoped_carriers_of_each_sign_per_cm3": {"600 K": 2000000000000000.0, "900 K": 2.2e+17}, "fermi_level_below_the_valence_band_top_eV": {"300 K": [-0.12, -0.06, 0.01, 0.13], "600 K": [-0.3, -0.18, -0.05, 0.11], "900 K": [-0.49, -0.32, -0.14, 0.08]}, "conductivity_mass_in_electron_masses": {"300 K": [1.4, 1.4, 1.4, 1.5], "600 K": [1.5, 1.5, 1.5, 1.5], "900 K": [1.6, 1.6, 1.6, 1.6]}, "seebeck_mass_in_electron_masses": {"300 K": [2.6, 2.6, 2.6, 2.7], "600 K": [2.7, 2.7, 2.7, 2.8], "900 K": [2.8, 2.8, 2.8, 2.9]}, "highest_power_factor_over_relaxation_time_1e10_W_per_m_K2_s": {"300 K": 13, "600 K": 36, "900 K": 63}, "doping_at_that_power_factor_per_cm3": {"300 K": 4e+20, "600 K": 1e+21, "900 K": 1e+21}, "seebeck_coefficient_at_that_power_factor_microvolt_per_K": {"300 K": 129, "600 K": 140, "900 K": 190}, "gap_of_these_bands_eV": 1.24}, "structure": {"cell": {"a": 6.188}, "sites": [["Ti", "4a", 0, 0, 0], ["Pt", "4c", 0.25, 0.25, 0.25], ["Sn", "4b", 0.5, 0.5, 0.5]], "relaxed_in": "r²SCAN", "starting_structure": "a measured one from the Crystallography Open Database"}, "ground_state": {"method": "r²SCAN", "program": "dft", "energy_above_hull_meV_per_atom": 0, "magnetic_order": "none"}, "notes_on_the_results": {"notes": ["HSE06's levels were calculated at every k-point. A rough fit to them, from r²SCAN's bands, served only to choose the first of those k-points.", "The bands have a gap of 1.24 eV, against a gap of 0.87 eV in r²SCAN with spin–orbit coupling.", "Within 0.3 eV of their top, the valence bands have maxima at Γ (one valley, shared by 2 bands).", "The sums count the calculated bands' states within 1.2 eV of the band edges, with BoltzTraP2's limit on the Fermi function's argument (fd._FD_XMAX) set to 60. For the second set, our script finds the mean squared velocity at each energy in bins of 0.005 meV, on up to eight randomly shifted k-meshes.", "BoltzTraP2 interpolated the bands from 112 k-points that symmetry leaves distinct, and misses further points near the edges by about 1 meV. As a check, the sums were repeated with those further points in the interpolation, with other random shifts. That changes the given tables of Seebeck coefficients and conductivities by 2% or less, with a coefficient's size taken as at least 86 μV/K and at most 500.", "The undoped crystal's own electrons and holes change the coefficient by 10 μV/K or more up to 10¹⁸ per cm³ at 900 K, and the second set's often at heavier doping and lower temperature too. Those values hang on the gap, and on giving electrons and holes the same relaxation time.", "The undoped values hang on the gap, and the coefficient above all on the assumption that electrons and holes have the same relaxation time. At 600 K they hold only for a perfect crystal, since a real one's defects can outnumber so few carriers. At 300 K so few carriers cross the gap that they aren't given.", "The highest power factor is sought among the dopings of 10¹⁷ to 10²¹ per cm³ that give the coefficient the carriers' own sign, and leave the Fermi level within 0.5 eV of the gap. At 600 and 900 K it is still rising at one of those limits."]}, "run_times": {"this_property": ["r²SCAN+SOC single point with band energies, 7 runs (3 atoms, 6×6×6 k-mesh): from 9 s (bands at 10 k-points) to 18 s (bands at 97 k-points) on 4 vCPUs, summing to 89 s.", "Gaussian-process model of a hybrid's correction to the bands, 5 runs: 1 to 4 s each on 4 vCPUs (AMD EPYC), summing to 10 s.", "HSE06+SOC single point with band energies, 5 runs (3 atoms, 5×5×5 k-mesh, light settings): from 51 s (bands at 28 k-points) to 4.6 min (bands at 202 k-points) on 16 vCPUs, summing to 8.2 min.", "BoltzTraP2, band interpolation and Boltzmann transport, 2 runs (3 atoms, 14 bands): 23 s (112 irreducible k-points) and 34 s (152 irreducible k-points) on 4 vCPUs (AMD EPYC).", "BoltzTraP2, band interpolation and search for valleys (3 atoms, 14 bands, 112 irreducible k-points): 6 s on 4 vCPUs (AMD EPYC).", "Together these used 2.4 vCPU-hours."]}}